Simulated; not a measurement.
{"formula": "Co5(P2O7)4", "space_group": "P-1", "property": "effective masses", "method": {"name": "r²SCAN+U without spin–orbit coupling or phonons, as the bare bands' conductivity masses, averaged over each edge's carriers at 300 K", "program": "The DFT code and BoltzTraP2 26.3.1", "known_error": "Our tests don't cover masses that fail their checks, or that are from a gap under 0.1 eV."}, "notes": ["Values are capped at 50 mₑ. A heavier mass is only rough, and the interpolation's noise can make it far too light.", "These masses can depend strongly on the U, and with the same U two codes differed by a quarter in one of our tests. Real carriers in such a crystal may hop as small polarons, which are left out.", "The remaining notes are on the crystal's structure and ground state.", "In our tests on oxides, the gap in r²SCAN with a U missed measured ones by 0.5 eV on average, and was about as often too wide as too narrow.", "r²SCAN+U can choose the wrong magnetic order, or give one to a crystal that really has none."], "caution": "Some of these results are doubtful; see the notes after them.", "values": {"electron_mass_mₑ": null, "hole_mass_mₑ": null}, "structure": {"cell": {"a": 6.512, "b": 8.095, "c": 10.098, "alpha": 71.89, "beta": 88.9, "gamma": 85.96}, "sites": [["Co", "1a", 0, 0, 0], ["Co", "2i", 0.1595, 0.3717, 0.9421], ["Co", "2i", 0.2223, 0.3854, 0.3828], ["P", "2i", 0.0253, 0.2465, 0.6834], ["P", "2i", 0.2211, 0.0559, 0.2541], ["P", "2i", 0.3051, 0.6795, 0.6998], ["P", "2i", 0.3357, 0.704, 0.9879], ["O", "2i", 0.0396, 0.9326, 0.3282], ["O", "2i", 0.0933, 0.2047, 0.8361], ["O", "2i", 0.1323, 0.5615, 0.7522], ["O", "2i", 0.131, 0.147, 0.1048], ["O", "2i", 0.1616, 0.6209, 0.3473], ["O", "2i", 0.169, 0.5704, 0.0315], ["O", "2i", 0.1956, 0.304, 0.5798], ["O", "2i", 0.2061, 0.1952, 0.3295], ["O", "2i", 0.2545, 0.879, 0.999], ["O", "2i", 0.2447, 0.8446, 0.5808], ["O", "2i", 0.3857, 0.7324, 0.8269], ["O", "2i", 0.4189, 0.9556, 0.2625], ["O", "2i", 0.4628, 0.3573, 0.9368], ["O", "2i", 0.4843, 0.5997, 0.6369]], "relaxed_in": "r²SCAN+U (U = 2.3 eV on Co)", "starting_structure": "a calculated one from the Materials Project"}, "ground_state": {"method": "r²SCAN+U", "program": "dft", "energy_above_hull_meV_per_atom": 132, "magnetic_order": "antiferromagnetic", "kind_of_order_is_decided_in_this_method": false}, "notes_on_the_results": {"notes": ["Carrier masses, by BoltzTraP2 on the DFT code's bands in r²SCAN+U without spin–orbit coupling, whose gap is 0.09 eV. They are averaged over the carriers in all of a band edge's valleys at 300 K, with one relaxation time. The figures in these notes are only a guide, and aren't given as values.", "Electrons: 4.44 mₑ at 2° from [110], 16.6 at 11° from [1−10] and 860 normal to the ab plane, with a harmonic mean of 10.5. Their density-of-states mass, with all bands and valleys, is 6.54 mₑ. At the edge's own wavevector, the next band of its spin lies 0.25 eV higher. Among the states within 0.1 eV of the edge, that vertical distance falls to about 0.18 eV.", "Holes: 2.74 mₑ along [110], 200 at 8° from [1−11] and 430 at 19° from [1−1−1], with a harmonic mean of 8.05. Their density-of-states mass, with all bands and valleys, is 7.52 mₑ. At the edge's own wavevector, the next band of its spin lies 0.32 eV lower. Among the states within 0.1 eV of the edge, that vertical distance falls to about 0.21 eV.", "The magnetic cell is twice as large as the crystal's primitive cell. That folds the bands, so the next band can be the same one, brought from another wavevector.", "With a gap under 0.1 eV the masses are unsure, since a slight error in the levels could close it, or change a light mass greatly.", "The remaining notes are on the crystal's structure and ground state.", "Started from a learned potential's guess instead, DFT relaxes the crystal into another form, with space group P-1 and 13.27 Å³ per atom, which is 3 meV per atom lower."]}, "run_times": {"this_property": ["r²SCAN+U single point with band energies, 8 runs (82 atoms, 100 k-points, spin-polarised): from 5.4 min to 19 min (both of those: bands at 160 k-points) on 16 vCPUs, summing to 93 min.", "BoltzTraP2, band interpolation and Boltzmann transport (82 atoms, 22 bands, 232 irreducible k-points): 6 s on 4 vCPUs (AMD EPYC).", "Together these used 25 vCPU-hours."]}}